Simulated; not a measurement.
{"formula": "NaCu2HfCl8", "space_group": "P-1", "property": "magnetic ground state among collinear orders", "method": {"name": "r²SCAN+U+rVV10 (U = 3 eV on Cu)", "program": "dft", "known_error": "It can choose the wrong order, or give one to a crystal that really has none, and on three antiferromagnets of divalent Cu in our tests, r²SCAN with a U made the strongest coupling 1.3 to 1.9 times the measured one. Its competing phases and elements may have used any of our builds. Put on one zero, their energies agreed within 0.13 meV per atom in nine of ten, but about one magnetic run in fifty ended in another state."}, "notes": ["The moments are spins alone, and a site's is that within a sphere whose radius is about 0.4 of its atom's shortest bond.", "A label such as Cl2 counts that element's sites, in the structure's order.", "The values with spin–orbit coupling rest on a further run, with no atom moved and the spins started along c. All the others leave it out.", "In our tests on five chlorides and bromides, the gap in r²SCAN with a U was up to 1.5 eV too narrow."], "caution": "Some of these results are doubtful; see the notes after them.", "structure": {"cell": {"a": 6.317, "b": 6.555, "c": 7.524, "alpha": 84.95, "beta": 92.46, "gamma": 66.67}, "sites": [["Na", "1a", 0, 0, 0], ["Cu", "2i", 0.0708, 0.4777, 0.1998], ["Hf", "1b", 0, 0, 0.5], ["Cl", "2i", 0.2223, 0.2364, 0.4578], ["Cl", "2i", 0.2355, 0.2738, 0.9721], ["Cl", "2i", 0.2462, 0.7398, 0.2998], ["Cl", "2i", 0.2677, 0.7785, 0.7515]], "relaxed_in": "r²SCAN+U+rVV10 (U = 3 eV on Cu)", "starting_structure": "a calculated one from the Alexandria database"}, "values": {"magnetic_order": "antiferromagnetic", "kind_of_order_is_decided_in_this_method": false, "net_moment_μB_per_formula_unit": 0.0, "site_moments_μB": {"Cu": [0.33, -0.33], "Cl2": [0.1, -0.1]}, "with_spin_orbit": {"sizes_of_spin_moments_μB": {"Cu": 0.32}}, "without_it_on_the_same_k_points": {"sizes_of_spin_moments_μB": {"Cu": 0.33}}, "list_of_orders": [{"order": "the ground state's order (spins opposed in none of the Cu–Cu pairs at 3.06 Å, none at 4.65 Å, none at 6.32 Å and all at 6.56 Å)", "energy_meV_per_magnetic_atom": -0.6}, {"order": "spins opposed in none of the Cu–Cu pairs at 3.06 Å, none at 4.65 Å, all at 6.32 Å and none at 6.56 Å", "energy_meV_per_magnetic_atom": -0.5}, {"order": "parallel spins", "energy_meV_per_magnetic_atom": 0}, {"order": "spins opposed in none of the Cu–Cu pairs at 3.06 Å, all at 4.65 Å, none at 6.32 Å and all at 6.56 Å", "energy_meV_per_magnetic_atom": 0.2}, {"order": "spins opposed in all of the Cu–Cu pairs at 3.06 Å, none at 4.65 Å, all at 6.32 Å and none at 6.56 Å", "energy_meV_per_magnetic_atom": 79}]}, "ground_state": {"method": "r²SCAN+U+rVV10", "program": "dft", "energy_above_hull_meV_per_atom": 34}, "notes_on_the_results": {"notes": ["By their coarse meshes of k-points, the list's energies can be several meV off.", "The crystal's relaxation moved far from the starting structure.", "The magnetic order is undecided, since the lowest states are too close to rank with confidence. One of them has a net moment of 1.0 μB per formula unit, and the values are for another. Spins are parallel out to 6.41 Å, and opposed in all of the Cu–Cu pairs at 6.56 Å and in all at 6.93 Å. The spins form alternating (010) layers, 6.0 Å apart.", "This is the lowest state found from 23 collinear starts. The list's distances and energies, per Cu, are from rougher runs with fewer k-points, on the structure relaxed from parallel spins. With the full k-points, and relaxed only where that promised a gain, this state lies 0.5 meV per Cu below parallel spins. Relaxing this order promised next to no gain, so its structure is the one to which the parallel start relaxed. The gap depends on the order: in r²SCAN+U+rVV10 and on the same k-points, another state, with a net moment of 1.0 μB per formula unit, has a gap that is 0.12 eV narrower. The list leaves out further states, from +0.5 up. In the list, the state at +79 is a metal.", "The electrons with a U may settle in several states, and this is the lowest that a search found in this cell."]}}